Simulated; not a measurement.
{"formula": "SrZr(PO4)2", "space_group": "P-1", "property": "point defect", "of": {"defect": "F on O's site", "site": ["O", "2i", 0.3105, 0.8971, 0.5778]}, "method": {"name": "r²SCAN supercell at one k-point, searched from several starting structures in PBEsol, corrected for its size, and set against HSE06's band edges", "program": "VASP 6.6.1, with our DFT code for the band edges and the permittivity, and pydefect 0.10.1 for the correction"}, "notes": ["The remaining notes are on the crystal's structure and ground state.", "The gap in r²SCAN is typically 20 to 30% too narrow, by our tests."], "caution": "Some of these results are doubtful; see the notes after them.", "values": {"host_band_gap_eV": 6.1, "stable_charges": [1, -1], "transition_levels": [{"charges": "+1/-1", "above_valence_band_eV": 4.47, "below_conduction_band_eV": 1.62}], "formation_energy_with_fermi_level_at_valence_band_top_eV": {"+1": -2.21, "-1": 6.74}, "formation_energy_with_fermi_level_in_mid_gap_eV": 0.83, "growth_for_these_energies": {"favours_the_defect": "most", "chemical_potentials_from_elements_at_0_K_eV": {"F": -4.69, "O": -3.51}, "in_equilibrium_with": ["elemental P", "solid Sr₃(PO₄)₂ from the Materials Project", "solid Sr₂P₂O₇ from the Materials Project", "solid Sr₅(PO₄)₃F from the Materials Project"]}}, "structure": {"cell": {"a": 5.143, "b": 7.753, "c": 7.911, "alpha": 92.6, "beta": 95.97, "gamma": 90.35}, "sites": [["Sr", "2i", 0.1988, 0.0241, 0.2705], ["Zr", "2i", 0.1614, 0.5268, 0.2224], ["P", "2i", 0.2847, 0.2492, 0.872], ["P", "2i", 0.2995, 0.7098, 0.6251], ["O", "2i", 0.0617, 0.6858, 0.7281], ["O", "2i", 0.0878, 0.2574, 0.7091], ["O", "2i", 0.192, 0.4175, 0.9663], ["O", "2i", 0.2387, 0.0872, 0.961], ["O", "2i", 0.2697, 0.5803, 0.4732], ["O", "2i", 0.3105, 0.8971, 0.5778], ["O", "2i", 0.4301, 0.7266, 0.1679], ["O", "2i", 0.4518, 0.3335, 0.2594]], "relaxed_in": "r²SCAN", "starting_structure": "a calculated one from the Materials Project"}, "ground_state": {"method": "r²SCAN", "program": "our DFT code", "energy_above_hull_meV_per_atom": 5, "magnetic_order": "none"}, "notes_on_the_results": {"notes": ["Charges from +1 to −1 were calculated, in a supercell of 96 atoms whose images lie 10.8 Å apart. There, at one mean-value k-point, away from Γ, VASP relaxed 13 defect structures with PBEsol, and then, with r²SCAN, the best at each charge that the defect held. A relaxation stops, often at its first step in the second functional, once it is predicted to gain under 4 meV more in the first or 8 meV in the second, and that gain is counted. One that runs out of steps may have up to 50 meV left. The size correction (after Kumagai and Oba) uses a static permittivity of 8.6 to 11.8 by axis. Of three sites it is on the one that is lowest at a charge of +1, by 0.51 and 0.69 eV in PBEsol. Its other charges were started only there, and on another site its levels may differ. Of the eight sites that O has, only three were calculated.", "Aligned by the mean electrostatic potential, HSE06's valence-band top lies 0.82 eV below r²SCAN's, and its conduction-band bottom 0.43 eV above r²SCAN's, whose gap is 4.85 eV with the supercell's settings. Unless it is said below, a deep level stays put while those edges move, so its depth changes by that edge's shift.", "The level (+1/−1) takes more than one electron at once (negative U), and there the charge 0 lies 0.20 eV higher with its electron self-trapped (and its self-interaction taken out).", "At a charge of +1, it has 1 P at 1.60 Å, where O had 1 P at 1.52 Å. At a charge of −1, it has 3 Sr at 2.42 to 2.67 Å and 3 O at 2.69 to 2.86 Å, where O had 1 P at 1.52 Å and 2 O at 2.49 to 2.92 Å (of which 1 P is now 3.08 Å away), and lies 0.7 Å off the site, and one P atom has moved 1.0 Å away from the defect's site.", "These energies put the crystal 5 meV per atom above its competing phases of other formulas, which is within the functional's error, so it is taken as level with them, which narrows the chemical potentials' range or fixes them.", "The following capture's numbers are only for information, and aren't settled, since one of its two states is never stable. At a charge of 0 the defect can capture a hole from the valence-band top, which frees 4.67 eV. The atoms then move, by 2.5 amu^½ Å in mass-weighted distance, and give 1.05 eV to phonons, so the emission peaks at 3.62 eV. Of that relaxation, 0.36 eV is the correction for the cell's size, mostly for the ions' polarisation beyond it. The motion and its forces are only those within the cell. By the forces that set off that motion, the phonons' mean energy is 85 meV, and so the Huang–Rhys factor is 12. That makes the band 0.71 eV wide at half its height in the cold, and 0.73 eV at 300 K. The two states' parabolas cross 3.1 eV up, which is the classical barrier to capture without light. Any error in HSE06's gap passes into these energies. This capture is at the level (+1/0), 4.67 eV above the valence-band top and 1.42 eV below the conduction-band bottom. That isn't among the levels above, since the state at a charge of 0 misses being stable by 0.20 eV where it comes nearest. In that state the electron traps itself. 87% of its orbital is on one Zr. The Zr's 7 bonds to O, of 2.02 to 2.28 Å, lengthen by between 0.02 and 0.15 Å.", "With the Fermi level at the valence-band top, the formation energy is 2.46 eV at a charge of 0. By these runs that charge is never stable.", "F₂ and O₂ are taken as no richer than at 1000 K and 1 bar, and all else is at 0 K. With the Fermi level less than 2.21 eV above the valence-band top its energy is below zero, so it would form until it had pushed the Fermi level back.", "Only the nearest neighbours are listed, so longer bonds may be left out. HSE06 often makes so wide a gap too narrow, by a few tenths of an eV or, in the widest, by over 2 eV, so levels may lie further from one edge or both than is given, and one just inside the true gap may be missed. The edges' error also passes into the formation energies of charged states, and of those with a shallow or localised carrier."], "on_the_method": {"known_error": "Twenty donors' levels were 0.15 eV from measured ones on average, but the seven deeper than 0.1 eV were 0.4 off and the worst 1.4; formation energies were 0.5 eV off for Schottky and Frenkel pairs, nearly all in halides, and a like calculation of neutral oxygen vacancies was 0.8 eV off."}}, "run_times": {"this_property": ["Our DFT code, r²SCAN single point (24 atoms, 36 k-points): 18 s on 4 vCPUs (Intel Xeon).", "Our DFT code, HSE06 single point with band energies (24 atoms, 16 k-points, bands at 2 k-points): 95 s on 16 vCPUs (AMD EPYC).", "Our DFT code, r²SCAN single point with band energies (24 atoms, 64 k-points, bands at 4 k-points): 11 s on 16 vCPUs (AMD EPYC).", "Our DFT code, r²SCAN DFPT Γ-point phonons, permittivity and Born charges with their ground state (24 atoms, 36 k-points, further k-points of its own for the field's response): 63 s on 16 vCPUs (AMD EPYC).", "pydefect, finite-size charge corrections, 18 runs: 2 to 4 s each on 4 vCPUs (AMD EPYC), summing to 44 s.", "Its runs, timed or not, include those on the perfect crystal, and any on an element, but not those behind its hull of competing phases."]}}